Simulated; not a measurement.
{"formula": "C10H12O8", "space_group": "P-1", "property": "electric field gradients and quadrupole couplings", "method": {"name": "r²SCAN+rVV10", "program": "dft", "known_error": "In our tests on 74 crystals, 83 quadrupole couplings of various elements lay typically 10% from the measured ones, and within 25% four times in five, though small ones can be far off."}, "notes": ["The gradients are for atoms at rest. Vzz is the tensor's principal value of largest size. A coupling is the size of eQVzz/h, for the isotope's tabulated quadrupole moment Q (Stone, IAEA, INDC(NDS)-0833, 2021). A site's number counts its element's sites in the structure's order.", "Our tests had no ²H. Where water or a CH₃, NH₃ or NH₄ group turns, a measured coupling is an average, and can be far smaller.", "The remaining notes are on the crystal's structure and ground state.", "In a crystal of molecules, the gap in r²SCAN+rVV10 was typically 35 to 45% narrower than by G₀W₀ in our tests."], "caution": "Some of these results are doubtful; see the notes after them.", "structure": {"cell": {"a": 4.859, "b": 7.148, "c": 8.566, "alpha": 107.21, "beta": 101.41, "gamma": 92.15}, "sites": [["C", "2i", 0.0745, 0.2875, 0.3159], ["C", "2i", 0.0752, 0.4224, 0.4875], ["C", "2i", 0.2372, 0.3691, 0.6322], ["C", "2i", 0.2784, 0.2246, 0.0825], ["C", "2i", 0.4085, 0.8195, 0.2876], ["H", "2i", 0.0899, 0.2465, -0.0003], ["H", "2i", 0.2806, 0.0695, 0.0721], ["H", "2i", 0.2512, 0.9004, 0.3454], ["H", "2i", 0.3102, 0.6881, 0.186], ["H", "2i", 0.4667, 0.2819, 0.0551], ["H", "2i", 0.4638, 0.086, 0.7558], ["O", "2i", 0.0926, 0.8579, 0.7497], ["O", "2i", 0.2117, 0.4368, 0.7753], ["O", "2i", 0.2805, 0.3406, 0.2527], ["O", "2i", 0.4131, 0.2373, 0.5815]], "relaxed_in": "r²SCAN+rVV10", "starting_structure": "a measured one from the Crystallography Open Database"}, "values": {"sites": {"C1": {"Vzz_1e21_V_per_m2": 3.17, "asymmetry": 0.81}, "C2": {"Vzz_1e21_V_per_m2": 2.34, "asymmetry": 0.56}, "C3": {"Vzz_1e21_V_per_m2": 2.91, "asymmetry": 0.94}, "C4": {"Vzz_1e21_V_per_m2": 5.31, "asymmetry": 0.09}, "C5": {"Vzz_1e21_V_per_m2": 5.35, "asymmetry": 0.01}, "H1": {"Vzz_1e21_V_per_m2": 2.79, "asymmetry": 0.09, "isotope": "2H", "quadrupole_coupling_size_MHz": 0.193, "highest_NQR_line_MHz": 0.149}, "H2": {"Vzz_1e21_V_per_m2": 2.81, "asymmetry": 0.09, "isotope": "2H", "quadrupole_coupling_size_MHz": 0.194, "highest_NQR_line_MHz": 0.15}, "H3": {"Vzz_1e21_V_per_m2": 2.8, "asymmetry": 0.09, "isotope": "2H", "quadrupole_coupling_size_MHz": 0.193, "highest_NQR_line_MHz": 0.149}, "H4": {"Vzz_1e21_V_per_m2": 2.74, "asymmetry": 0.11, "isotope": "2H", "quadrupole_coupling_size_MHz": 0.189, "highest_NQR_line_MHz": 0.147}, "H5": {"Vzz_1e21_V_per_m2": 2.8, "asymmetry": 0.1, "isotope": "2H", "quadrupole_coupling_size_MHz": 0.194, "highest_NQR_line_MHz": 0.15}, "H6": {"Vzz_1e21_V_per_m2": 2.67, "asymmetry": 0.1, "isotope": "2H", "quadrupole_coupling_size_MHz": 0.184, "highest_NQR_line_MHz": 0.143}, "O1": {"Vzz_1e21_V_per_m2": -14.3, "asymmetry": 0.04, "Vzz_axis": "at 90° to its shortest bond (to C)", "isotope": "17O", "quadrupole_coupling_size_MHz": 8.84, "highest_NQR_line_MHz": 2.65}, "O2": {"Vzz_1e21_V_per_m2": -14.2, "asymmetry": 0.04, "Vzz_axis": "at 90° to its shortest bond (to C)", "isotope": "17O", "quadrupole_coupling_size_MHz": 8.78, "highest_NQR_line_MHz": 2.63}, "O3": {"Vzz_1e21_V_per_m2": 15.2, "asymmetry": 0.4, "Vzz_axis": "at 34° to its shortest bond (to C)", "isotope": "17O", "quadrupole_coupling_size_MHz": 9.4, "highest_NQR_line_MHz": 2.74}, "O4": {"Vzz_1e21_V_per_m2": 15.0, "asymmetry": 0.34, "Vzz_axis": "at 33° to its shortest bond (to C)", "isotope": "17O", "quadrupole_coupling_size_MHz": 9.31, "highest_NQR_line_MHz": 2.73}}}, "ground_state": {"method": "r²SCAN+rVV10", "program": "dft", "energy_above_hull_meV_per_atom": 253, "magnetic_order": "none"}, "notes_on_the_results": {"notes": ["By Löwdin's projections, O1's p orbital along the axis of Vzz holds 1.80 electrons, and the two across it 1.48 each on average; O3's p orbital along the axis of Vzz holds 1.28 electrons, and the two across it 1.70 each on average; O4's p orbital along the axis of Vzz holds 1.28 electrons, and the two across it 1.70 each on average. These counts move charge from anions to cations, so they compare only between sites with like neighbours, and to about 0.03 electron. In our tests such counts followed large changes of a gradient, but not always those of about 10%.", "Where the asymmetry is near 1, Vzz's sign and axis say little.", "The remaining notes are on the crystal's structure and ground state.", "Its volume ends 5% smaller than in the measured structure from which it began. The calculation leaves out thermal and zero-point expansion.", "Another structure of this formula, a measured one (COD 2007015) in space group P-1 too, made of separate C₅H₆O₄ molecules, lies 80 meV per atom below the crystal."]}, "run_times": {"this_property": ["r²SCAN+rVV10 single point with electric field gradients (30 atoms, 160 k-points): 16 s on 16 vCPUs (Intel Xeon).", "r²SCAN+rVV10 single point (30 atoms, 160 k-points): 21 s on 16 vCPUs (Intel Xeon).", "Together these used 9.9 vCPU-minutes."]}}